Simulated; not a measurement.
{"formula": "K2Zn2Si8O19", "space_group": "C2", "property": "band gap", "method": {"name": "HSE06, without phonons or spin–orbit coupling, but for the values that name the coupling", "program": "dft"}, "notes": ["HSE06's band edges were sought on its k-mesh, at points where the ground state's bands lie at or near their edges, and where its own levels pointed to a narrower gap. So a place that symmetry doesn't fix is usually taken from those bands, and is only rough.", "Coordinates of k are in the reciprocal axes of the conventional cell."], "values": {"band_gap_eV": 6.21, "gap_type": "indirect", "valence_top_at": "near k = (1, 0.33, 0)", "conduction_bottom_at": "Γ", "least_direct_gap_eV": 6.36, "least_direct_gap_at": "Γ", "band_gap_with_spin_orbit_eV": 6.21}, "structure": {"cell": {"a": 13.776, "b": 5.075, "c": 12.457, "beta": 107.15}, "sites": [["K", "4c", 0.123, 0, 0.1475], ["Zn", "4c", 0.1997, 0.037, 0.9115], ["Si", "4c", 0.0029, 0.6689, 0.6667], ["Si", "4c", 0.073, 0.5286, 0.9246], ["Si", "4c", 0.1255, 0.18, 0.4263], ["Si", "4c", 0.2051, 0.9453, 0.6601], ["O", "2a", 0, 0.6294, 0], ["O", "4c", 0.0138, 0.6412, 0.7988], ["O", "4c", 0.0345, 0.3933, 0.3963], ["O", "4c", 0.0822, 0.8937, 0.3789], ["O", "4c", 0.0824, 0.2159, 0.9288], ["O", "4c", 0.1075, 0.7524, 0.6447], ["O", "4c", 0.1771, 0.1647, 0.5601], ["O", "4c", 0.1821, 0.6781, 0.9661], ["O", "4c", 0.2061, 0.2558, 0.3603], ["O", "4c", 0.244, 0.072, 0.7816]], "relaxed_in": "r²SCAN", "starting_structure": "a calculated one from the Materials Project"}, "ground_state": {"method": "r²SCAN", "program": "dft", "energy_above_hull_meV_per_atom": 0, "band_gap_eV": 4.92, "magnetic_order": "none"}, "notes_on_the_results": {"notes": ["Spin–orbit coupling doesn't change the gap in r²SCAN on this structure, and so is taken not to change HSE06's."], "on_the_method": {"known_error": "In our tests on 19 crystals other than halides to which it gave over 6 eV, HSE06 missed the measured gap, mostly an edge of absorption, by 0.65 eV on average, and was usually too narrow."}}, "run_times": {"this_property": ["HSE06 single point with band energies (31 atoms, 16 k-points, bands at 4 k-points): 54 s on 16 vCPUs (AMD EPYC).", "r²SCAN+SOC single point with band energies (31 atoms, 30 k-points, with a search for the band edges over many further k-points): 1.9 min on 16 vCPUs (AMD EPYC).", "Together these used 45 vCPU-minutes.", "Of these, the runs added for a study of the band edges with spin–orbit coupling (methods run: r²SCAN+SOC) used 30 vCPU-minutes.", "A calculation may also rest on runs that weren't added for it."]}}